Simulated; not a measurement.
{"material": "amorphous SiO₂/largely crystalline HfO₂ with an oxide layer of 50% Nb and 50% Sc", "family": "dipole layers between amorphous silica and largely crystalline hafnia", "design": {"dopant": "Sc", "codopant": "Nb", "share": 50}, "added_cations_1e14_per_cm2": {"Nb": 3.63, "Sc": 3.63}, "method": "Learned potentials made this structure. NEP89 quenched the two films, and PET-MAD relaxed them, and then, with every mass set to 25 u, melted the middle of the stack at 5000 K, held it at 3200 K for 4.5 ps, cooled it to 1400 K in 9 ps and then to 100 K, and relaxed it. r²SCAN at 500 eV (PAW, Γ point, dipole correction) then relaxed it for up to 12 steps, towards 0.12 eV/Å. Atoms tagged 0 stayed where the potentials put them, and those tagged 2 moved as one body. The undoped stacks' and crystalline oxides' values were calculated beforehand in the DFT code, with the same PAW files. A threshold shift is the vacuum step of a blank, which is the same stack with a layer of HfO₂, less this stack's.", "check_against_measurements": "This method missed its check: for six elements, differences between mean shifts were 0.32 V off, where 0.25 was allowed and predicting no change gives 0.44. That supports a large change's direction, and not its size. The other quantities are unchecked. No measured shift was compared for Nb. Measured with Sc alone, in other stacks: −0.05 V for a whole film of its oxide, with fixed charge taken out (Adachi et al., ECS Transactions 11(4), 157, 2007).", "limits": "There is no silicon channel, gate metal or fixed charge, and the layer was put at the interface by hand. The potentials have no explicit long-range electrostatics. PET-MAD's energies favour large dipoles more than r²SCAN's do, so it probably exaggerates differences between layers. The slab's free faces can set its gap. The melt's height is fixed by an assumed volume for each oxide, which the added thickness mostly repeats.", "note": "This is one small glass. Its step scatters from glass to glass by 0.6 to 1.2 V, depending on the layer, so only the mean of many is a prediction. A state's shares are as the DFT code divides it among the atoms, and another division would give other shares.", "zero_of_the_shifts": "The blank only adds HfO₂ to HfO₂, which should shift nothing, yet its vacuum step lies 0.26 ± 0.05 V from that of the stack with no layer, for an unknown cause. So the zero of these shifts is unsure by about that much, and those from the blank were mostly more negative than the measured ones. This layer's mean shift is negative from the blank and positive from the stack with no layer, so the calculation doesn't show which way it moves a threshold.", "threshold_shift_of_all_cells_V": {"mean": -0.1, "standard_error": 0.065, "cells": 128, "mean_from_the_stack_with_no_layer": 0.164}, "r2SCAN": {"vacuum_step_hafnia_less_silica_eV": -1.448, "slab_gap_eV": 3.437, "highest_filled_state_shares": {"O": 0.94, "Si": 0.0, "Hf": 0.03, "Sc": 0.01, "Nb": 0.01}, "lowest_empty_state_shares": {"O": 0.29, "Si": 0.01, "Hf": 0.02, "Sc": 0.02, "Nb": 0.67}, "threshold_shift_V": 0.701, "largest_force_left_eV_per_angstrom": 0.109, "dopants": {"Nb": {"effective_coordination_number": 4.85, "oxygen_bond_angstrom": 1.93, "share_of_its_oxygens_on_Si": 0.22, "share_of_its_oxygens_on_Hf": 0.5}, "Sc": {"effective_coordination_number": 4.8, "oxygen_bond_angstrom": 2.068, "share_of_its_oxygens_on_Si": 0.14, "share_of_its_oxygens_on_Hf": 0.71}}, "Si_O_Si_bridges": 44, "oxygens_on_one_Si": 8, "O_O_bonds": 0}, "structure_from_the_learned_potentials": {"cell_angstrom": [10.5, 10.5, 29.0], "elements": "O Si Si O Si Si O O O O O O O O Si Si O Si O O Si O Si O O O O O O O O O Si Si Si Si O Si O O O O O O O O O Si Si Si O O Si O Si Si Si O O Si O Si O O O O O O O O Si O O O O Hf O Hf Hf O O Hf O O Hf O O O O O O O O O Hf O O O O Hf Hf O Hf Hf Hf O O Hf O Hf O O Hf Hf Hf O Hf O Hf Hf O Hf O O O O O O O O O O O O Hf O O Hf O O Hf Hf O O O O Sc O O Nb Sc O O O O O Nb O Nb Nb O O O Sc Sc O O O", "tags": "001111010100100111101010100001111000001110011111100001000101111000001001212112212111211222221112121212211222212222211212111111122121111222211212111111111111111111111111", "positions_angstrom": [[3.792, 8.636, 7.607], [7.759, 6.128, 5.874], [0.189, 1.46, 9.334], [5.797, 9.615, 12.224], [0.28, 8.752, 9.022], [2.128, 9.556, 11.309], [2.529, 9.743, 5.678], [4.135, 5.238, 9.816], [0.84, 8.974, 7.482], [9.791, 7.409, 8.98], [9.82, 1.981, 8.01], [0.315, 0.647, 5.99], [1.312, 8.51, 10.308], [5.934, 2.507, 5.584], [5.158, 8.145, 8.349], [6.293, 0.657, 11.983], [8.174, 3.401, 11.837], [3.062, 1.088, 9.13], [4.44, 4.296, 14.754], [5.305, 6.587, 7.966], [10.446, 0.074, 13.297], [7.894, 6.068, 7.485], [4.863, 5.51, 11.254], [7.062, 10.428, 5.538], [5.762, 1.06, 10.483], [6.581, 5.103, 5.426], [7.075, 1.338, 7.736], [5.059, 8.904, 5.301], [7.426, 7.683, 5.465], [5.21, 8.532, 9.882], [2.923, 8.754, 12.497], [6.811, 3.113, 9.477], [7.535, 4.12, 10.511], [0.003, 4.905, 6.013], [1.467, 10.311, 6.763], [2.9, 5.617, 5.807], [6.392, 8.9, 7.606], [5.436, 4.038, 5.892], [3.95, 4.62, 12.232], [4.98, 7.012, 11.861], [3.104, 10.423, 10.289], [0.161, 3.307, 5.86], [8.515, 2.015, 5.687], [6.393, 5.047, 11.14], [1.17, 0.034, 12.209], [9.871, 2.093, 10.554], [5.931, 1.608, 13.269], [8.943, 1.966, 11.84], [6.095, 1.711, 9.011], [7.073, 1.446, 6.118], [10.377, 5.223, 7.612], [4.625, 1.343, 8.316], [3.629, 8.592, 5.972], [8.677, 5.027, 9.76], [6.535, 8.962, 5.967], [9.963, 1.967, 6.39], [4.356, 5.309, 8.231], [6.848, 4.531, 15.352], [9.2, 5.596, 5.292], [3.31, 4.758, 13.697], [1.756, 2.005, 9.744], [5.938, 8.25, 11.318], [10.368, 10.324, 9.374], [1.372, 5.433, 5.339], [4.016, 4.548, 5.22], [2.956, 5.472, 7.433], [5.168, 4.098, 7.507], [2.117, 0.875, 7.837], [9.448, 9.378, 12.958], [3.246, 7.139, 5.4], [9.157, 5.873, 8.465], [7.887, 0.758, 11.72], [4.258, 7.432, 23.78], [5.966, 3.813, 18.041], [0.76, 10.246, 23.735], [5.927, 10.174, 19.636], [4.109, 9.061, 20.168], [0.76, 3.626, 22.245], [4.26, 8.878, 22.258], [0.658, 1.543, 16.676], [6.012, 5.041, 21.763], [2.622, 4.961, 19.656], [4.211, 1.006, 19.786], [3.076, 10.21, 15.054], [4.259, 3.625, 22.247], [1.62, 8.333, 15.638], [0.019, 6.528, 13.351], [6.012, 10.291, 21.773], [0.759, 4.991, 23.72], [7.757, 10.245, 23.734], [7.762, 4.992, 23.72], [2.51, 5.04, 21.764], [9.555, 4.554, 15.017], [6.407, 1.318, 18.673], [2.494, 10.412, 19.608], [7.757, 2.188, 23.776], [9.829, 7.041, 18.827], [7.757, 7.432, 23.778], [4.316, 3.752, 20.088], [6.009, 6.287, 23.35], [4.343, 2.379, 18.269], [4.258, 2.186, 23.778], [0.76, 8.879, 22.26], [9.279, 5.289, 19.641], [9.238, 0.524, 16.402], [2.51, 2.511, 21.963], [9.51, 7.765, 21.968], [7.76, 8.878, 22.259], [9.508, 10.291, 21.778], [7.698, 2.776, 18.126], [6.009, 7.764, 21.967], [2.509, 10.292, 21.776], [9.509, 6.286, 23.35], [9.508, 1.044, 23.359], [2.509, 6.287, 23.35], [9.166, 1.319, 18.383], [0.729, 7.481, 17.408], [0.76, 2.188, 23.774], [9.801, 10.248, 19.596], [6.009, 1.04, 23.357], [2.536, 8.999, 17.927], [5.854, 5.176, 19.596], [2.56, 3.497, 18.236], [5.799, 8.62, 18.349], [9.438, 7.143, 16.3], [8.105, 9.607, 16.975], [7.706, 3.811, 20.073], [9.508, 2.512, 21.964], [4.264, 10.244, 23.732], [1.206, 5.82, 16.27], [4.26, 4.991, 23.72], [7.893, 9.405, 19.964], [0.132, 9.647, 17.576], [7.477, 6.328, 19.423], [3.99, 7.659, 18.634], [9.51, 5.04, 21.762], [6.008, 2.512, 21.964], [7.758, 3.627, 22.245], [2.51, 7.766, 21.968], [0.842, 9.117, 20.167], [6.04, 2.688, 14.996], [2.509, 1.042, 23.358], [2.836, 0.9, 17.718], [0.76, 7.432, 23.779], [1.889, 3.967, 13.853], [4.564, 7.687, 15.207], [5.255, 5.848, 15.943], [0.205, 10.46, 14.914], [4.643, 5.943, 17.795], [1.804, 10.411, 16.436], [8.947, 7.616, 12.474], [0.858, 1.172, 19.709], [9.407, 4.008, 18.079], [7.76, 6.841, 13.868], [9.794, 1.588, 13.169], [2.738, 6.281, 14.004], [8.249, 5.985, 15.376], [7.773, 2.006, 16.12], [0.705, 5.323, 14.558], [3.066, 8.308, 14.388], [2.088, 6.6, 18.681], [4.866, 2.061, 16.346], [6.945, 6.689, 16.626], [0.632, 2.701, 18.356], [7.83, 7.906, 17.958], [4.26, 6.363, 20.17], [0.709, 4.206, 20.046], [7.467, 7.826, 11.187]]}, "structure_after_r2SCAN": {"cell_angstrom": [10.5, 10.5, 29.0], "elements": "O Si Si O Si Si O O O O O O O O Si Si O Si O O Si O Si O O O O O O O O O Si Si Si Si O Si O O O O O O O O O Si Si Si O O Si O Si Si Si O O Si O Si O O O O O O O O Si O O O O Hf O Hf Hf O O Hf O O Hf O O O O O O O O O Hf O O O O Hf Hf O Hf Hf Hf O O Hf O Hf O O Hf Hf Hf O Hf O Hf Hf O Hf O O O O O O O O O O O O Hf O O Hf O O Hf Hf O O O O Sc O O Nb Sc O O O O O Nb O Nb Nb O O O Sc Sc O O O", "tags": "001111010100100111101010100001111000001110011111100001000101111000001001212112212111211222221112121212211222212222211212111111122121111222211212111111111111111111111111", "positions_angstrom": [[3.792, 8.636, 7.607], [7.759, 6.128, 5.874], [0.264, 1.463, 9.303], [5.982, 9.41, 12.166], [0.291, 8.751, 9.004], [2.244, 9.443, 11.152], [2.529, 9.743, 5.678], [4.152, 5.201, 9.812], [0.84, 8.974, 7.482], [9.779, 7.401, 9.032], [9.82, 1.981, 8.01], [0.315, 0.647, 5.99], [1.38, 8.426, 10.184], [5.934, 2.507, 5.584], [5.158, 8.145, 8.349], [6.399, 0.442, 11.819], [8.222, 3.285, 11.815], [3.099, 1.084, 9.1], [4.334, 3.873, 14.669], [5.305, 6.587, 7.966], [10.488, -0.206, 12.969], [7.894, 6.068, 7.485], [4.964, 5.377, 11.213], [7.062, 10.428, 5.538], [5.801, 0.812, 10.357], [6.581, 5.103, 5.426], [7.075, 1.338, 7.736], [5.059, 8.904, 5.301], [7.426, 7.683, 5.465], [5.114, 8.437, 9.897], [3.041, 8.534, 12.231], [6.819, 3.008, 9.524], [7.611, 4.024, 10.49], [0.003, 4.905, 6.013], [1.467, 10.311, 6.763], [2.9, 5.617, 5.807], [6.392, 8.9, 7.606], [5.436, 4.038, 5.892], [4.203, 4.312, 12.139], [5.085, 6.857, 11.877], [3.174, 10.36, 10.167], [0.161, 3.307, 5.86], [8.515, 2.015, 5.687], [6.502, 5.008, 11.046], [1.333, -0.068, 12.072], [9.975, 2.113, 10.532], [5.987, 1.413, 13.042], [8.993, 1.849, 11.752], [6.104, 1.638, 8.998], [7.073, 1.446, 6.118], [10.377, 5.223, 7.612], [4.625, 1.343, 8.316], [3.629, 8.592, 5.972], [8.744, 4.966, 9.748], [6.535, 8.962, 5.967], [9.963, 1.967, 6.39], [4.356, 5.309, 8.231], [6.833, 4.322, 14.728], [9.2, 5.596, 5.292], [3.351, 4.387, 13.497], [1.833, 2.01, 9.739], [6.0, 8.077, 11.221], [10.422, 10.328, 9.374], [1.372, 5.433, 5.339], [4.016, 4.548, 5.22], [2.956, 5.472, 7.433], [5.168, 4.098, 7.507], [2.117, 0.875, 7.837], [9.605, 9.123, 12.353], [3.246, 7.139, 5.4], [9.157, 5.873, 8.465], [7.967, 0.641, 11.491], [4.284, 7.074, 23.296], [6.013, 3.472, 17.474], [0.787, 9.889, 23.251], [5.954, 9.825, 19.17], [4.13, 8.705, 19.692], [0.786, 3.269, 21.761], [4.287, 8.52, 21.774], [0.627, 1.223, 16.176], [6.038, 4.684, 21.279], [2.653, 4.633, 19.172], [4.236, 0.634, 19.316], [3.074, 9.912, 14.691], [4.286, 3.268, 21.763], [1.646, 7.986, 15.217], [0.161, 6.272, 12.85], [6.038, 9.934, 21.289], [0.785, 4.634, 23.236], [7.784, 9.888, 23.25], [7.788, 4.635, 23.236], [2.536, 4.683, 21.28], [9.558, 4.278, 14.483], [6.465, 1.01, 18.324], [2.498, 10.063, 19.153], [7.784, 1.83, 23.292], [9.831, 6.696, 18.344], [7.784, 7.075, 23.294], [4.362, 3.407, 19.599], [6.035, 5.93, 22.866], [4.352, 2.015, 17.823], [4.284, 1.828, 23.294], [0.786, 8.522, 21.776], [9.312, 4.942, 19.161], [9.205, 0.212, 15.952], [2.537, 2.154, 21.478], [9.536, 7.408, 21.484], [7.786, 8.522, 21.774], [9.535, 9.934, 21.294], [7.741, 2.442, 17.737], [6.035, 7.407, 21.483], [2.535, 9.935, 21.291], [9.535, 5.929, 22.866], [9.534, 0.687, 22.875], [2.536, 5.93, 22.866], [9.196, 0.973, 17.928], [0.734, 7.128, 16.945], [0.786, 1.831, 23.29], [9.825, 9.888, 19.113], [6.035, 0.683, 22.872], [2.568, 8.696, 17.474], [5.866, 4.838, 19.093], [2.598, 3.186, 17.762], [5.82, 8.288, 17.87], [9.5, 6.809, 15.768], [8.1, 9.286, 16.534], [7.731, 3.475, 19.601], [9.535, 2.155, 21.48], [4.29, 9.886, 23.248], [1.21, 5.462, 15.838], [4.287, 4.634, 23.236], [7.912, 9.033, 19.492], [0.129, 9.313, 17.148], [7.499, 5.967, 18.938], [4.014, 7.337, 18.158], [9.537, 4.683, 21.278], [6.034, 2.155, 21.479], [7.784, 3.27, 21.761], [2.536, 7.409, 21.484], [0.866, 8.752, 19.689], [6.042, 2.419, 14.743], [2.536, 0.685, 22.873], [2.736, 0.63, 17.332], [0.786, 7.075, 23.295], [1.901, 3.661, 13.447], [4.588, 7.46, 15.061], [5.292, 5.55, 15.533], [0.161, 9.979, 14.556], [4.725, 5.608, 17.391], [1.773, 10.09, 16.016], [9.116, 7.342, 11.874], [0.855, 0.821, 19.28], [9.46, 3.662, 17.625], [7.896, 6.671, 13.316], [9.8, 1.304, 13.052], [2.878, 5.951, 13.74], [8.269, 5.731, 14.804], [7.787, 1.742, 15.728], [0.716, 5.042, 14.103], [3.148, 7.982, 14.088], [2.126, 6.268, 18.192], [4.905, 1.521, 15.992], [7.006, 6.372, 16.133], [0.688, 2.339, 17.889], [7.819, 7.57, 17.503], [4.281, 6.03, 19.706], [0.746, 3.868, 19.568], [7.476, 7.673, 10.806]]}, "run_times": ["melt and quench of 2 cells with the learned potential PET-MAD, 64 runs (168 atoms): 2,104 to 5,550 s each on 4 vCPUs (AMD EPYC, Intel Xeon).", "r²SCAN relaxation, 128 runs (168 atoms): 101 to 1,248 s each on 16 vCPUs (AMD EPYC, Intel Xeon).", "HSE06 single point, 4 runs (168 atoms): 422 to 907 s each on 16 vCPUs (AMD EPYC, Intel Xeon)."]}